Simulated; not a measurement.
{"formula": "YScIrO6", "space_group": "P-31c", "property": "Mössbauer parameters", "of": {"nucleus": "193Ir"}, "method": {"name": "r²SCAN", "program": "dft", "known_error": "These runs use the DFT code's usual PAW data, as the ground state did."}, "notes": ["The hyperfine field rests on the calculated magnetic order, leaves out its orbital and dipolar parts, which can be as large, and isn't given as a value. It has hardly been tested at this nucleus, and may be several times off.", "Spin–orbit coupling is left out, which can move the gradients at and beside Ir. In our tests it moved some heavy elements' by next to nothing, and Bi's in Bi₂Se₃ by over half.", "The gradients are those of the magnetic state, whose order, uneven filling of the orbitals or slight distortion can give a site a gradient or an asymmetry that the structure's symmetry forbids.", "The gradient at Ir depends on how its open d shell is filled, which spin–orbit coupling, left out here, can change. In our tests on four salts of Fe with nearly degenerate d orbitals, the splittings were mostly 1.6 to 3 times too large.", "The remaining notes are on the crystal's structure and ground state.", "With spin–orbit coupling a gap in r²SCAN is usually too narrow, so it needn't be nearer the real one than the gap without.", "The magnetic orders were compared without spin–orbit coupling, which is strong on Ir, and can change which is lowest.", "r²SCAN can choose the wrong magnetic order, or give one to a crystal that really has none."], "caution": "The crystal's structure or ground state is in some doubt; see the notes after the results.", "structure": {"cell": {"a": 5.24, "c": 9.632}, "sites": [["Y", "2b", 0, 0, 0], ["Sc", "2c", "1/3", "2/3", 0.25], ["Ir", "2d", "2/3", "1/3", 0.25], ["O", "12i", 0.0241, 0.3661, 0.638]], "relaxed_in": "r²SCAN", "starting_structure": "a calculated one from the Alexandria database"}, "values": {"sites": {"Ir": {"isomer_shift_mm_per_s": 0.83, "quadrupole_splitting_mm_per_s": 0.13, "Vzz_1e21_V_per_m2": 0.81, "asymmetry": 0.36, "Vzz_axis": "at 51° to its shortest bond (to O)", "contact_hyperfine_field_T": null}}}, "ground_state": {"method": "r²SCAN", "program": "dft", "energy_above_hull_meV_per_atom": 29, "magnetic_order": "antiferromagnetic", "kind_of_order_is_decided_in_this_method": null}, "notes_on_the_results": {"notes": ["The parameters are for atoms at rest. Velocities are for the γ ray of 73 keV. The splitting has the sign of eQVzz, for the ground level's tabulated quadrupole moment Q of +751 mb (Stone, IAEA, INDC(NDS)-0833, 2021).", "At Ir the calculation gives a contact hyperfine field of size 88.4 T.", "By Löwdin's projections in the DFT code, Ir's d orbitals hold 6.53 electrons, and dxy + dx²−y² − (dxz + dyz)/2 − dz² is −0.03, with z along the axis of Vzz. These counts move charge from anions to cations, so they compare only between sites with like neighbours, and to about 0.03 electron. A positive imbalance makes Vzz more positive, but uneven p orbitals, which aren't counted, often outweigh it.", "The isomer shift is against Ir metal, from the density at the nucleus by a straight line that is fitted to the measured shifts of 7 sites. So few sites make the known error itself unsure, and five of them are complex ions, which we calculated in salts of our own choice.", "The remaining notes are on the crystal's structure and ground state.", "The magnetic order is undecided, since the states that were compared may fill their orbitals differently.", "The ground state's band edges weren't searched for again with spin–orbit coupling, so its gap with that may be too wide.", "Without a U, the gap in r²SCAN of a compound with moments on an open d shell can be several times too narrow.", "We don't give a verdict on whether the magnetic order is decided, which is in doubt."]}, "run_times": {"this_property": ["r²SCAN single point with electric field gradients (36 atoms, 90 k-points, spin-polarised): 77 s on 16 vCPUs (Intel Xeon).", "r²SCAN single point (36 atoms, 90 k-points, spin-polarised): 37 s on 16 vCPUs (AMD EPYC).", "Together these used 30 vCPU-minutes."]}}